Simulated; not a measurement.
{"formula": "Al3Si2O7(OH)3", "space_group": "P-1", "property": "Bader charges", "method": {"name": "r²SCAN, with Bader's analysis of the density", "program": "our DFT code", "known_error": "In our tests on over 100 crystals, our DFT code's and VASP's mean charges of an element differed by 0.01 e in the median, and by about 0.3 e at most, in perchlorates, where our DFT code's match a calculation with all the electrons."}, "notes": ["Sites are numbered by element in the order of the structure's list, and are given only where an element's atoms differ by 0.05 e or more.", "A Bader charge is not an oxidation state: in a salt it's usually smaller, and in an alloy it also counts how the atoms share the space.", "Our own script averages the atoms' charges, and gives any maximum of the density on a bond between two like atoms of a non-metal or metalloid to those atoms.", "The remaining notes are on the crystal's structure and ground state.", "The gap in r²SCAN is typically 20 to 30% too narrow, by our tests."], "structure": {"cell": {"a": 6.096, "b": 7.276, "c": 7.722, "alpha": 64.41, "beta": 88.66, "gamma": 87.02}, "sites": [["Al", "2i", 0.1472, 0.1512, 0.3963], ["Al", "2i", 0.2849, 0.2526, 0.0082], ["Al", "2i", 0.3519, 0.3489, 0.6059], ["H", "2i", 0.1108, 0.5017, 0.1292], ["H", "2i", 0.1979, 0.7668, 0.0127], ["H", "2i", 0.3804, 0.996, 0.8688], ["Si", "2i", 0.1413, 0.7781, 0.2944], ["Si", "2i", 0.3655, 0.7258, 0.7102], ["O", "2i", 0.0697, 0.756, 0.0983], ["O", "2i", 0.0716, 0.282, 0.5636], ["O", "2i", 0.1387, 0.3609, 0.153], ["O", "2i", 0.1587, 0.888, 0.6035], ["O", "2i", 0.2115, 0.011, 0.232], ["O", "2i", 0.2968, 0.4902, 0.772], ["O", "2i", 0.3418, 0.6105, 0.3976], ["O", "2i", 0.3601, 0.1381, 0.8473], ["O", "2i", 0.4265, 0.2174, 0.4404], ["O", "2i", 0.4336, 0.7526, 0.8999]], "relaxed_in": "r²SCAN", "starting_structure": "a measured one from the Crystallography Open Database"}, "values": {"mean_charges_e": {"Al": 2.6, "H": 0.64, "Si": 3.33, "O": -1.64}, "charges_of_unlike_sites_e": {"O1": -1.51, "O2": -1.7, "O3": -1.52, "O4": -1.7, "O5": -1.69, "O6": -1.69, "O7": -1.71, "O8": -1.53, "O9": -1.7, "O10": -1.64}, "mean_basin_volumes_Å3": {"Al": 3.2, "H": 1.3, "Si": 2.8, "O": 13.5}}, "ground_state": {"method": "r²SCAN", "program": "our DFT code", "energy_above_hull_meV_per_atom": 11, "magnetic_order": "none"}, "notes_on_the_results": {"notes": ["The remaining notes are on the crystal's structure and ground state.", "The crystal's relaxation began in space group P1 with 36 atoms in the primitive cell, and ended within 0.03 Å of the higher symmetry of space group P-1."]}, "run_times": {"this_property": ["Our DFT code, r²SCAN single point with Bader charges (36 atoms, 120 k-points): 22 s on 16 vCPUs (AMD EPYC)."]}}